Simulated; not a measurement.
{"formula": "KCaSiO3(OH)", "space_group": "P2_1", "property": "orbital make-up of the electronic states", "method": {"name": "r²SCAN, with Löwdin's projections of the states", "program": "our DFT code", "known_error": "In our tests on 61 crystals, our DFT code and VASP agreed within 0.05 eV on a centre and 1 point on a share nine times in ten, but another choice of orbitals often changes a share by 10 to 60% of itself, and typically moves a centre by 0.1 eV, or by 0.3 for an early metal's d and 0.7 for a metal's p."}, "notes": ["Our DFT code projects the states on free atoms' orbitals, made orthogonal by Löwdin's method, and our own script averages over energy, so counts and shares are approximate.", "A shell's centre is the mean energy of the middle 80% of its filled states, over all its element's atoms, and its marks are the means around their 10% and 90% points. Its count includes its share of the bonds, so a formally empty shell has one too.", "What a shell has below the lowest energy that is counted, as in the 2s bands of N, O and F, is left out, so its count can be short.", "Energies are from the valence-band top, and states are counted down to −12 eV, or −17 for K 3p. A shell may have gaps between its marks, so its centre is a mean and needn't be a level. Weight in a distant band can pull a mark far out, and the centre too.", "The shares of the highest filled and the lowest empty state are means over any states that are degenerate with them. Those within 0.3 eV can differ, since a flatter band nearby can outweigh that state.", "The empty d shell of Ca is projected on for the shares, and not for the counts.", "The d shell of Ca is wide enough to take in part of the neighbours' states, so its weight in the filled states can be too high.", "The remaining notes are on the crystal's structure and ground state.", "The gap in r²SCAN is typically 20 to 30% too narrow, by our tests."], "caution": "Some of these results are doubtful; see the notes after them.", "values": {"filled_shells": {"K 3p": {"electrons_per_atom": 5.9, "centre_eV": -11.3, "lower_mark_eV": -11.4, "upper_mark_eV": -11.2}, "H 1s": {"electrons_per_atom": 0.4, "centre_eV": -6.68, "lower_mark_eV": -7.3, "upper_mark_eV": -4.1}, "Si 3p": {"electrons_per_atom": 0.9, "centre_eV": -3.46, "lower_mark_eV": -6.2, "upper_mark_eV": -1.6}, "O 2p": {"electrons_per_atom": 5.2, "centre_eV": -2.11, "lower_mark_eV": -5.3, "upper_mark_eV": -0.4}}, "shares_within_0.3_eV_of_the_valence_band_top_percent": {"O 2p": 97, "Ca 3d": 1, "the rest": 2}, "shares_within_0.3_eV_of_the_conduction_band_bottom_percent": {"Ca 3d": 13, "O 2p": 3, "H 1s": 2, "the rest": 82}, "shares_of_the_highest_filled_state_percent": {"O 2p": 98, "the rest": 1}, "shares_of_the_lowest_empty_state_percent": {"Ca 3d": 11, "H 1s": 2, "O 2p": 1, "the rest": 86}}, "structure": {"cell": {"a": 5.549, "b": 7.447, "c": 5.605, "beta": 118.93}, "sites": [["K", "2a", 0.1448, 0, 0.2814], ["Ca", "2a", 0.4942, 0.2476, 0.0063], ["H", "2a", 0.4604, 0.7309, 0.4612], ["Si", "2a", 0.1803, 0.489, 0.372], ["O", "2a", 0.1527, 0.9984, 0.7871], ["O", "2a", 0.3101, 0.6715, 0.2904], ["O", "2a", 0.3045, 0.3235, 0.2762], ["O", "2a", 0.3137, 0.4937, 0.7021]], "relaxed_in": "r²SCAN", "starting_structure": "a calculated one from the Materials Project"}, "ground_state": {"method": "r²SCAN", "program": "our DFT code", "energy_above_hull_meV_per_atom": 17, "magnetic_order": "none"}, "notes_on_the_results": {"notes": ["The highest energy at which K 3p holds most of the states is −11.10 eV, and the next band begins 3.75 eV above that.", "The rest of the states lies in shells that aren't named, such as most elements' outer s, or in no orbital, as between the atoms. At the conduction-band bottom it is so large that the named shells are a poor description. Most metals' empty p shells aren't projected on, so their neighbours' counts and shares take in part of that weight."]}, "run_times": {"this_property": ["Our DFT code, r²SCAN single point with density of states, 2 runs (16 atoms, 100 k-points, 1,152-point k-mesh for the density of states): 85 to 90 s each on 16 vCPUs (Intel Xeon).", "Of these, the runs added for the analysis of the shells (methods run: r²SCAN) used 23 vCPU-minutes.", "Of these, the runs added for the analysis of the band edges (methods run: r²SCAN) used 24 vCPU-minutes.", "A calculation may also rest on runs that weren't added for it."]}}